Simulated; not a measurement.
{"formula": "Ag5Zn2In2", "space_group": "P-1", "property": "orbital make-up of the electronic states", "method": {"name": "r²SCAN, with Löwdin's projections of the states", "program": "our DFT code", "known_error": "In our tests on 61 crystals, our DFT code and VASP agreed within 0.05 eV on a centre and 1 point on a share nine times in ten, but another choice of orbitals often changes a share by 10 to 60% of itself, and typically moves a centre by 0.1 eV, or by 0.3 for an early metal's d and 0.7 for a metal's p."}, "notes": ["Our DFT code projects the states on free atoms' orbitals, made orthogonal by Löwdin's method, and our own script averages over energy, so counts and shares are approximate.", "A shell's centre is the mean energy of the middle 80% of its filled states, over all its element's atoms, and its marks are the means around their 10% and 90% points. Its count includes its share of the bonds, so a formally empty shell has one too.", "In our tests against measurement (in arXiv:1505.05245 and arXiv:2007.11150), r²SCAN put the d states of Zn and Cd 1.6 to 3.2 eV too high.", "Energies are from the Fermi level, and states are counted down to −12 eV, or −17 for Zn 3d, In 5s and In 5p. A shell may have gaps between its marks, so its centre is a mean and needn't be a level. Weight in a distant band can pull a mark far out, and the centre too.", "Densities of states are of both spins, and are converged to about 5%, except beside narrow peaks and in dips. Those at the Fermi level are averaged over about 0.1 eV, so beside a steep edge they take in its tail.", "These states are calculated without spin–orbit coupling, which would split In 5p."], "caution": "Some of these results are doubtful; see the notes after them.", "values": {"filled_shells": {"Ag 4d": {"electrons_per_atom": 9.8, "centre_eV": -5.26, "lower_mark_eV": -6.4, "upper_mark_eV": -4.1}, "Zn 3d": {"electrons_per_atom": 10.0, "centre_eV": -7.82, "lower_mark_eV": -8.0, "upper_mark_eV": -7.3}, "In 5s": {"electrons_per_atom": 1.3, "centre_eV": -6.03, "lower_mark_eV": -9.4, "upper_mark_eV": -1.2}, "In 5p": {"electrons_per_atom": 2.6, "centre_eV": -3.86, "lower_mark_eV": -7.8, "upper_mark_eV": -0.7}}, "states_at_the_fermi_level_per_eV_per_atom": 0.25, "mean_states_per_eV_per_atom_in_ranges_from_the_fermi_level": {"−1.5 to 0 eV": 0.27, "−0.3 to 0 eV": 0.24, "0 to 0.3 eV": 0.25, "0 to 1.5 eV": 0.29}, "shares_at_the_fermi_level_percent": {"In 5p": 29, "In 5s": 11, "Ag 4d": 8, "the rest": 51}, "states_at_the_fermi_level_per_eV_per_atom_of_its_element": {"Ag 4d": 0.036, "Zn 3d": 0.004, "In 5s": 0.12, "In 5p": 0.32}}, "structure": {"cell": {"a": 4.92, "b": 5.272, "c": 7.434, "alpha": 94.84, "beta": 103.7, "gamma": 117.93}, "sites": [["Ag", "1a", 0, 0, 0], ["Ag", "2i", 0.1228, 0.2283, 0.663], ["Ag", "2i", 0.4366, 0.8591, 0.6507], ["Zn", "2i", 0.2096, 0.42, 0.3445], ["In", "2i", 0.3384, 0.6767, 0.011]], "relaxed_in": "r²SCAN", "starting_structure": "a calculated one from the Alexandria database"}, "ground_state": {"method": "r²SCAN", "program": "our DFT code", "energy_above_hull_meV_per_atom": 81, "magnetic_order": "none"}, "notes_on_the_results": {"notes": ["Within 1.5 eV of the Fermi level the density of states, per eV and atom and averaged over about 0.1 eV, is highest (0.32) at +0.65 eV. Within 1.5 eV of the Fermi level it is lowest (0.24) at −0.25 eV.", "The rest of the states lies in shells that aren't named, such as most elements' outer s, or in no orbital, as between the atoms. At the Fermi level it is so large that the named shells are a poor description. Most metals' empty p shells aren't projected on, so their neighbours' counts and shares take in part of that weight."]}, "run_times": {"this_property": ["Our DFT code, r²SCAN single point with density of states (9 atoms, 320 k-points, 2,250-point k-mesh for the density of states): 73 s on 16 vCPUs (AMD EPYC)."]}}